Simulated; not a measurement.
{"formula": "La5Ni2Al", "space_group": "I4/mcm", "property": "relaxed structure and formation energy", "method": {"name": "r²SCAN", "program": "dft", "known_error": "On alloys and other crystals with few anions or none in our tests, it missed measured formation enthalpies by 0.05 eV per atom and volumes by 1.5% on average. Its competing phases and elements may have used any of our builds. Put on one zero, their energies agreed within 0.13 meV per atom in nine of ten, but about one magnetic run in fifty ended in another state."}, "notes": ["A learned potential took the relaxation's first steps, and DFT finished it. No distortion of lower symmetry was looked for, except any that an order of spins or orbitals brings, so the crystal may be unstable against one.", "The hull is built from a list of measured and predicted phases of these elements, in the same method. Most of those were relaxed by a learned potential and then loosely by DFT, which in a few left the potential's cell as it was.", "In our tests the cohesive energies of 22 transition metals missed by 0.4 eV per atom on average, and a compound carries its elements' errors in proportion.", "The states at the Fermi level are averaged over about 0.1 eV.", "A label such as La1 counts that element's sites, in the structure's order.", "The formation energy is relative to double hcp La, ferromagnetic fcc Ni and fcc Al.", "Our list of phases has no other structure of this formula, so none was compared."], "caution": "Some of these results are doubtful; see the notes after them.", "structure": {"cell": {"a": 8.056, "c": 13.549}, "sites": [["La", "4c", 0, 0, 0], ["La", "16l", 0.1595, 0.6595, 0.1387], ["Ni", "8h", 0.3806, 0.8806, 0], ["Al", "4a", 0, 0, 0.25]], "relaxed_in": "r²SCAN", "before_relaxation": {"source": "a calculated one from the Alexandria database", "space_group": "I4/mcm", "cell": {"a": 8.036, "c": 13.577}, "sites": [["La", "4c", 0, 0, 0], ["La", "16l", 0.1607, 0.6607, 0.1398], ["Ni", "8h", 0.379, 0.879, 0], ["Al", "4a", 0, 0, 0.25]]}}, "values": {"formation_energy_eV_per_atom": -0.24, "energy_above_hull_meV_per_atom": 48, "cohesive_energy_eV_per_atom": 4.31, "band_gap_eV": 0.0, "states_at_fermi_level_per_eV_per_atom": 0.81, "unenhanced_sommerfeld_coefficient_mJ_per_K2_per_mol_of_atoms": 1.92, "density_g_per_cm3": 6.34, "volume_Å3_per_atom": 27.48, "magnetic_order": "ferromagnetic", "kind_of_order_is_decided_in_this_method": false, "net_moment_μB_per_formula_unit": 0.34, "dimensions_of_bonding": 3, "is_polar": false, "nearest_neighbours_Å": {"Ni–Ni": 2.72, "La–Ni": 2.95, "La–Al": 3.38}, "neighbours": {"La1": "4 Ni at 3.21 Å, 2 Al at 3.39 Å and 8 La at 3.56 Å", "La2": "3 Ni (2 at 2.95 and 1 at 3.14 Å), 2 Al at 3.38 Å and 7 La at 3.56 to 3.96 Å", "Ni": "1 Ni at 2.72 Å and 8 La (4 at 2.95, 2 at 3.14 and 2 at 3.21 Å)", "Al": "10 La (8 at 3.38 and 2 at 3.39 Å)"}, "lowest_mixture_of_other_formulas": [{"formula": "La7Ni3", "space_group": "P6_3mc", "share_of_atoms": 0.577, "formation_energy_eV_per_atom": -0.2, "structure_is_from": "the Materials Project"}, {"formula": "LaNiAl", "space_group": "C2/m", "share_of_atoms": 0.231, "formation_energy_eV_per_atom": -0.532, "structure_is_from": "OQMD"}, {"formula": "La3Al", "space_group": "P6_3/mmc", "share_of_atoms": 0.192, "formation_energy_eV_per_atom": -0.259, "structure_is_from": "the Materials Project"}], "energy_above_that_mixture_meV_per_atom": 48}, "notes_on_the_results": {"notes": ["Its moments are too faint for the states to be ranked, so the kind of order isn't decided.", "The relaxed crystal is itself among the listed phases, one from Alexandria.", "DFT often gives a metal weak moments that the real one lacks, so this one's may not be real."]}, "run_times": {"relaxation_and_ground_state": ["The learned potential PET-OMat, first guess at the structure, which DFT may not use (16 atoms): 11 s on 4 vCPUs (AMD EPYC).", "r²SCAN single point, 6 runs (16 atoms): from 40 s (75 k-points, light settings) to 2.4 min (75 k-points, spin-polarised, light settings) on 4 vCPUs (Intel Xeon), summing to 10 min.", "r²SCAN single point, 5 runs (16 atoms, spin-polarised): from 28 s (75 k-points, light settings) to 99 s (200 k-points) on 16 vCPUs, summing to 4.4 min.", "r²SCAN relaxation (16 atoms, 5×5×5 k-mesh, spin-polarised, 5 steps): 68 s on 16 vCPUs (Intel Xeon).", "r²SCAN single point with band energies (16 atoms, 200 k-points, bands at 59 k-points, spin-polarised): 70 s on 16 vCPUs (AMD EPYC).", "Together these used 2.5 vCPU-hours."]}}